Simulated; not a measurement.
{"formula": "EuNi2Ge2", "space_group": "I4/mmm", "property": "magnetic ordering temperature, exchange couplings and magnons", "method": {"name": "r²SCAN+U (U = 5.4 eV on Eu) linear response, with a classical Monte Carlo", "program": "The DFT code and UppASD 6.0.2"}, "notes": ["The spins are turned slightly, with all the electrons free to relax, and the energy is mapped on E = −Σ J e·e over pairs of unit vectors, so a positive J favours parallel spins.", "The Curie–Weiss temperature is much rougher than an ordering temperature, and can have the wrong sign where couplings compete.", "A coupling's neighbours are the number of such pairs that an atom of its first site has, on average.", "The remaining notes are on the crystal's structure and ground state.", "r²SCAN puts Eu's filled 4f levels too high, which narrows the gap of a compound of divalent Eu or closes it, and its volume can be 5% too small. It also binds trivalent Eu too weakly, by about 0.6 eV for each Eu atom beyond its usual error, in our test against measurement.", "r²SCAN can choose the wrong magnetic order in a metal."], "caution": "Some of these results are doubtful; see the notes after them.", "values": {"neel_temperature_K": 16, "mean_field_temperature_K": 27, "curie_weiss_temperature_K": 8.8, "model_keeps_the_order": true, "magnon_bandwidth_meV": null, "mean_spins_with_what_they_induce_μB": {"Eu": 7.29}, "chief_couplings": [{"pair": "Eu–Eu", "distance_Å": 4.1, "neighbours": 4, "spins": "opposed", "J_meV": -0.63}, {"pair": "Eu–Eu", "distance_Å": 5.79, "neighbours": 4, "spins": "parallel", "J_meV": 0.89}, {"pair": "Eu–Eu", "distance_Å": 5.79, "neighbours": 8, "spins": "half opposed", "J_meV": -0.03}, {"pair": "Eu–Eu", "distance_Å": 8.19, "neighbours": 4, "spins": "parallel", "J_meV": 0.32}, {"pair": "Eu–Eu", "distance_Å": 8.19, "neighbours": 16, "spins": "half opposed", "J_meV": -0.09}, {"pair": "Eu–Eu", "distance_Å": 9.17, "neighbours": 8, "spins": "opposed", "J_meV": -0.12}, {"pair": "Eu–Eu", "distance_Å": 11.59, "neighbours": 24, "spins": "33% opposed", "J_meV": 0.1}, {"pair": "Eu–Eu", "distance_Å": 11.59, "neighbours": 4, "spins": "parallel", "J_meV": 0.02}, {"pair": "Eu–Eu", "distance_Å": 12.96, "neighbours": 8, "spins": "parallel", "J_meV": -0.17}, {"pair": "Eu–Eu", "distance_Å": 12.96, "neighbours": 8, "spins": "parallel", "J_meV": 0.06}, {"pair": "Eu–Eu", "distance_Å": 12.96, "neighbours": 16, "spins": "half opposed", "J_meV": -0.03}, {"pair": "Eu–Eu", "distance_Å": 15.34, "neighbours": 8, "spins": "half opposed", "J_meV": 0.11}, {"pair": "Eu–Eu", "distance_Å": 15.34, "neighbours": 16, "spins": "half opposed", "J_meV": -0.02}]}, "measured": ["The measured magnetic order of its Eu atoms is antiferromagnetic, at low temperature (quoted by Paramanik et al., arXiv:1611.03315, 2016).", "The measured Néel temperature of its Eu atoms is 30.8 K, on a single crystal (quoted by Goetsch et al., arXiv:1211.3705, 2012).", "The measured Weiss temperature is −9.7 K, from the magnetic susceptibility, on a single crystal (quoted by Goetsch et al., arXiv:1211.3705, 2012).", "A real order can be non-collinear, or repeat over a longer distance than any of the few arrangements that are calculated.", "A measured Weiss temperature is the intercept of a fit, and depends on the range that is fitted and on the crystal field as well as on the exchange.", "Measured: Curie-Weiss temperature -8 K.", "Measured: Curie-Weiss temperature -9.7 K (for Eu, from the magnetic susceptibility, on a single crystal).", "Measured: Néel temperature 30 K (ThCr2Si2 type)."], "structure": {"cell": {"a": 4.1, "c": 10.023}, "sites": [["Eu", "2a", 0, 0, 0], ["Ni", "4d", 0, 0.5, 0.25], ["Ge", "4e", 0, 0, 0.3654]], "relaxed_in": "r²SCAN", "starting_structure": "a calculated one from the Materials Project"}, "ground_state": {"method": "r²SCAN", "program": "dft", "energy_above_hull_meV_per_atom": 0, "magnetic_order": "antiferromagnetic"}, "notes_on_the_results": {"notes": ["Europium's couplings are weak, so they can be sensitive to the PAW data, to the U, and to the orbitals on which that acts, which here are orthogonalised pseudo-atomic ones.", "In this calculation it is a metal.", "All of one atom's couplings add up to: Eu +6.92 meV. In such a sum each counts as positive where it favours this order. The model fades them out between 12 and 24 Å, and each sum is of the faded ones, though the chief couplings are given whole. In the model, parallel spins lie 2.4 meV per spin above this order, with the structure held.", "Cooled in UppASD, the model ends in a spiral or canted state, 0.01 meV per spin below this order. That gain is only 0.3% of the cooled state's energy. In that state the Eu–Eu pairs at 8.19 Å that are parallel in this order have a mean cosine of +0.84, and the Eu–Eu pairs at 12.96 Å that are parallel in this order have a mean cosine of +0.63. That is so near to this order that it counts as the same.", "Couplings that oppose this order cancel 51% of those that favour it. The Monte Carlo's figure is sensitive to errors in that share.", "Since this order isn't stable in the model, it has no magnons.", "The response is on a k-mesh of 675 points, with a smearing of 0.1 eV.", "A metal's distant couplings converge slowly. In our test on 142 metals of up to 16 atoms, by the force theorem, a k-mesh 1.5 times as fine, with the couplings faded out by 36 Å, changed the mean-field temperature by a median 1%. It changed those stiffnesses and magnon speeds that we would give as values by a median 3%, and one in ten by over 14%, and it reversed the order's stability against small turns in 9 of the metals.", "The remaining notes are on the crystal's structure and ground state.", "Learned potentials relaxed some other structures of this formula and put them higher, and DFT didn't calculate them, so one may still be lower."]}, "run_times": {"this_property": ["r²SCAN+U single point (10 atoms, 96 k-points, spin-polarised, light settings): 13 s on 4 vCPUs (AMD EPYC).", "r²SCAN+U single point with exchange couplings (10 atoms, 675 k-points, spin-polarised): 43 min on 16 vCPUs (Intel Xeon).", "UppASD, classical Heisenberg Monte Carlo temperature scan with the model's ground state (2 spins and 720 couplings per cell, supercells of some thousands of spins): 13 min on 2 vCPUs (AMD EPYC).", "Together these used 12 vCPU-hours."]}}